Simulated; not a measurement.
{"formula": "Y2Se3", "space_group": "P2_1/m", "property": "electric field gradients and quadrupole couplings", "method": {"name": "r²SCAN+rVV10", "program": "dft", "known_error": "In our tests on 74 crystals, 83 quadrupole couplings of various elements lay typically 10% from the measured ones, and within 25% four times in five, though small ones can be far off."}, "notes": ["The gradients are for atoms at rest. Vzz is the tensor's principal value of largest size. A site's number counts its element's sites in the structure's order.", "The remaining notes are on the crystal's structure and ground state.", "The gap in r²SCAN+rVV10 is typically 20 to 30% too narrow, by our tests."], "caution": "Some of these results are doubtful; see the notes after them.", "structure": {"cell": {"a": 7.103, "b": 4.117, "c": 10.027, "beta": 99.83}, "sites": [["Y", "2e", 0.1537, 0.25, 0.142], ["Y", "2e", 0.2672, 0.25, 0.5312], ["Se", "2e", 0.5161, 0.25, 0.3311], ["Se", "2e", 0.7693, 0.25, 0.0212], ["Se", "2e", 0.9324, 0.25, 0.651]], "relaxed_in": "r²SCAN+rVV10", "starting_structure": "a calculated one from the Alexandria database"}, "values": {"sites": {"Y1": {"Vzz_1e21_V_per_m2": 2.63, "asymmetry": 0.26}, "Y2": {"Vzz_1e21_V_per_m2": -1.65, "asymmetry": 0.87}, "Se1": {"Vzz_1e21_V_per_m2": -3.63, "asymmetry": 0.63, "Vzz_axis": "along b"}, "Se2": {"Vzz_1e21_V_per_m2": -2.54, "asymmetry": 0.47, "Vzz_axis": "along b"}, "Se3": {"Vzz_1e21_V_per_m2": -5.67, "asymmetry": 0.74, "Vzz_axis": "at 32° to its shortest bond (to Y)"}}}, "ground_state": {"method": "r²SCAN+rVV10", "program": "dft", "energy_above_hull_meV_per_atom": 60, "magnetic_order": "none"}, "notes_on_the_results": {"notes": ["By Löwdin's projections, Se1's p orbital along the axis of Vzz holds 1.60 electrons, and the two across it 1.58 each on average; Se2's p orbital along the axis of Vzz holds 1.56 electrons, and the two across it 1.57 each on average; Se3's p orbital along the axis of Vzz holds 1.63 electrons, and the two across it 1.59 each on average. These counts move charge from anions to cations, so they compare only between sites with like neighbours, and to about 0.03 electron. In our tests an imbalance of under 0.2 electron followed the gradient poorly.", "Where the asymmetry is near 1, Vzz's sign and axis say little.", "The remaining notes are on the crystal's structure and ground state.", "The crystal lies 60 meV per atom above another structure of this formula, one from the Materials Project in space group Fddd."]}, "run_times": {"this_property": ["r²SCAN+rVV10 single point with electric field gradients (10 atoms, 144 k-points): 11 s on 16 vCPUs (Intel Xeon).", "r²SCAN+rVV10 single point (10 atoms, 144 k-points): 17 s on 16 vCPUs (Intel Xeon).", "Together these used 7.5 vCPU-minutes."]}}